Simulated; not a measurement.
{"formula": "Ti2CSb", "space_group": "R-3m", "property": "optical response and colour of a metal", "method": {"name": "r²SCAN", "program": "dft", "known_error": "In our tests on 21 metals, its reflectance near 633 nm missed the measured one by 4 percentage points in the median, but by 19 to 28 in copper, TiN and AuAl₂, and in an earlier test by 38 in VN."}, "notes": ["The spectrum is that of independent particles, without local fields or spin–orbit coupling. The free electrons' damping isn't calculated, but taken as 0.1 eV. The transitions between bands are smeared by 0.1 eV, and their lifetimes, which would smooth peaks and dips, are left out.", "A reflectance is a flat surface's at normal incidence, and the colour is that of its mirror reflection in daylight. They and ε are means over polarisations. The film is free-standing and has that mean ε, and the sunlight is AM1.5G. The sphere is far smaller than the wavelength, and a value for a range is a mean over photon energy. The dip is the lowest clear local minimum from 390 to 750 nm, and its place is only rough.", "The lowest plasmon is taken as the first energy at which ε₁ rises through zero with an ε₂ under 2, or under 5 if that zero is sharp. The strongest peak of energy loss can lie far higher. Over 8 eV ε₁ often grazes zero, so the plasmon can be many eV wide, and another zero could have counted. Its energy hasn't been tested against measurement."], "structure": {"cell": {"a": 3.232, "c": 20.157}, "sites": [["Ti", "6c", 0, 0, 0.2807], ["C", "3a", 0, 0, 0], ["Sb", "3b", 0, 0, 0.5]], "relaxed_in": "r²SCAN", "starting_structure": "a calculated one from the Alexandria database"}, "values": {"unscreened_plasma_energy_of_free_electrons_eV": 5.42, "least_unscreened_plasma_energy_over_polarisations_eV": 3.5, "polarisation_of_plasmon_and_onset": "across c", "lowest_plasmon_eV": 16.11, "interband_onset_eV": null, "reflectance_percent": {"450 nm": 38, "550 nm": 55, "633 nm": 56, "650 nm": 57}, "permittivity_at_633_nm": {"ε1": -3.8, "ε2": 20}, "dip_in_reflectance": {"wavelength_nm": 450, "reflectance_percent": 38}, "interband_ε2": {"0.5 eV": 61, "0.75 eV": 39, "1 eV": 18, "1.25 eV": 20, "1.5 eV": 22, "2 eV": 19, "3 eV": 14, "5 eV": 13}, "plasmonic_quality_−ε1/ε2_at_633_nm": 0.19, "colour_CIELAB": {"L*": 78, "a*": -3, "b*": 15, "C*": 15}, "sunlight_absorbed_by_an_opaque_piece_percent": 41, "daylight_through_a_10_nm_film_percent": 28, "width_of_hyperbolic_range_eV": 0.0, "absorption_of_a_small_sphere_in_water_um2_per_um3": {"400 to 700 nm": 17, "700 to 1350 nm": 5.7}, "mean_interband_ε2_from_800_to_2500_nm": 29}, "ground_state": {"method": "r²SCAN", "program": "dft", "energy_above_hull_meV_per_atom": 55, "magnetic_order": "none"}, "notes_on_the_results": {"notes": ["The free electrons' plasma energy is 5.42 eV (6.2 across c and 3.5 along c). The plasmon is given for light polarised across c, where the crystal conducts best. That polarisation's ε₁ first rises through zero at 2.69 eV, but with an ε₂ of 9.9 that is too damped to count as a plasmon. The lowest zero that is sharp, or has little loss, is the plasmon at 16.11 eV.", "Up to 8 eV, the mean ε₂ of the transitions between bands has local peaks of 15 at 3.5 eV and 8.6 at 6.8 eV. For light polarised across c, the ε₂ of the transitions between bands is already over 1 at 0.3 eV, the lowest energy that is looked at, so no onset is given. A clear window, in which it stays under 1 just above the plasmon, is looked for only where the plasmon lies under 5 eV.", "At 633 nm, by axis, ε is −4.9 + 24i across c and −1.4 + 12i along c. Depending on the polarisation, it reflects 61% across c and 48% along c, a contrast of 12 points by the unrounded values.", "Between 0.5 and 5 eV, a small sphere of it in water absorbs with its most prominent peak at 2.60 eV, where its cross-section for each volume is 23 μm² per μm³ and ε is −2.4 + 10i for the polarisation that absorbs most. By 5 eV that cross-section has risen further, to 42. The sphere's plasmon needs ε₁ near −3.5 and a small ε₂.", "From 3.54 eV to 5.01 eV, ε₁ is negative for one polarisation and positive for another, and that is the widest of several such stretches. But to count as hyperbolic it has to be larger in size than ε₂ in both, and no such range is 0.05 eV wide. Within that stretch it comes nearest at 3.88 eV, where ε is −3.8 + 13i across c and 5.8 + 10i along c.", "The remaining notes are on the crystal's structure and ground state.", "Another structure of this formula, one from Alexandria in space group P6_3/mmc, lies 47 meV per atom below the crystal."]}, "run_times": {"this_property": ["r²SCAN single point with independent-particle optics (4 atoms, 1,323 k-points, 53 bands, k·p interpolation between the k-points): 27 s on 4 vCPUs (AMD EPYC)."]}}